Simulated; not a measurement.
{"formula": "Sr3ScRhO6", "space_group": "R-3c", "property": "Seebeck coefficient against doping and temperature", "of": {"carriers": "electrons"}, "method": {"name": "Boltzmann equation at a constant relaxation time, on r²SCAN's bands with spin–orbit coupling", "program": "The DFT code and BoltzTraP2 26.3.1"}, "notes": ["BoltzTraP2 interpolated the bands from 68 k-points that symmetry leaves distinct, and misses further points near the edges by about 1 meV.", "Each mass is that of one parabolic band with as many electrons and the same conductivity or Seebeck coefficient.", "The values without an axis are for grains of all orientations side by side.", "While one sign of carrier conducts, the coefficient depends on how the relaxation time changes with energy, and not on its length. The second set of values has scattering in proportion to the density of states, which in doped crystals missed measurements by more, nearly always falling short, and sometimes had the wrong sign.", "Doping only moves the Fermi level in the static crystal's bands, which is crude at 10²¹ per cm³. Phonon drag and polarons are left out, and whether the crystal can be so doped or so heated isn't calculated.", "The remaining notes are on the crystal's structure and ground state.", "In our tests on compounds of Rh, Ir, Pd, Pt or Au with oxygen or a halogen, the gap in r²SCAN was typically 30 to 50% narrower than HSE06's, which may itself be too wide."], "caution": "Some of these results are doubtful; see the notes after them.", "values": {"net_doping_per_cm3": [1e+18, 1e+19, 1e+20, 1e+21], "seebeck_coefficient_microvolt_per_K": {"300 K": [-781, -583, -385, -194], "600 K": [-851, -653, -455, -258], "900 K": [-874, -676, -478, -278]}, "seebeck_coefficient_with_scattering_by_density_of_states_microvolt_per_K": {"300 K": [-740, -541, -344, -157], "600 K": [-837, -639, -441, -247], "900 K": [-874, -675, -477, -280]}, "seebeck_coefficient_by_axis_microvolt_per_K": {"a": {"300 K": [-787, -588, -390, -198], "600 K": [-849, -650, -452, -254], "900 K": [-870, -672, -473, -274]}, "c": {"300 K": [-774, -576, -379, -191], "600 K": [-854, -656, -458, -262], "900 K": [-879, -681, -482, -283]}}, "conductivity_over_relaxation_time_1e18_per_ohm_m_s": {"300 K": [0.0043, 0.043, 0.42, 3.8], "600 K": [0.0028, 0.028, 0.28, 2.7], "900 K": [0.0023, 0.023, 0.23, 2.2]}, "conductivity_over_relaxation_time_by_axis_1e18_per_ohm_m_s": {"a": {"300 K": [0.0034, 0.034, 0.34, 3.1], "600 K": [0.0023, 0.023, 0.23, 2.2], "900 K": [0.0018, 0.018, 0.18, 1.7]}, "c": {"300 K": [0.0061, 0.061, 0.6, 5.2], "600 K": [0.004, 0.04, 0.4, 3.8], "900 K": [0.0033, 0.033, 0.33, 3.2]}}, "fermi_level_above_the_conduction_band_bottom_eV": {"300 K": [-0.18, -0.12, -0.06, 0.0], "600 K": [-0.42, -0.3, -0.18, -0.06], "900 K": [-0.67, -0.49, -0.31, -0.13]}, "conductivity_mass_in_electron_masses": {"300 K": [6.6, 6.6, 6.7, 7.5], "600 K": [9.9, 9.9, 10, 10], "900 K": [12, 12, 12, 13]}, "seebeck_mass_in_electron_masses": {"300 K": [9.3, 9.3, 9.2, 9.2], "600 K": [8.0, 8.0, 8.0, 7.8], "900 K": [6.4, 6.4, 6.3, 6.1]}, "highest_power_factor_over_relaxation_time_1e10_W_per_m_K2_s": {"300 K": 14, "600 K": 18, "900 K": 17}, "doping_at_that_power_factor_per_cm3": {"300 K": 1e+21, "600 K": 1e+21, "900 K": 1e+21}, "seebeck_coefficient_at_that_power_factor_microvolt_per_K": {"300 K": -194, "600 K": -258, "900 K": -278}, "gap_of_these_bands_eV": 2.75}, "structure": {"cell": {"a": 9.681, "c": 11.036}, "sites": [["Sr", "18e", 0.3695, 0, 0.25], ["Sc", "6a", 0, 0, 0.25], ["Rh", "6b", 0, 0, 0], ["O", "36f", 0.0206, 0.1733, 0.381]], "relaxed_in": "r²SCAN", "starting_structure": "a calculated one from the Materials Project"}, "ground_state": {"method": "r²SCAN", "program": "dft", "energy_above_hull_meV_per_atom": 0, "magnetic_order": "none"}, "notes_on_the_results": {"notes": ["The electrons are so heavy that they may hop rather than move in bands, which the calculation assumes.", "The bands have a gap of 2.75 eV, against a gap of 2.76 eV without spin–orbit coupling.", "Within 0.3 eV of their bottom, the conduction bands have minima at Γ (one valley), at Γ (one valley, 0.04 eV higher) and at a point near k = (0, 0, 0.3) (2 valleys, 0.12 eV higher). Here k is in the reciprocal axes of the conventional cell. Valleys with a barrier of under 15 meV between them count as one.", "The highest power factor is sought among the dopings of 10¹⁷ to 10²¹ per cm³ that give the coefficient the carriers' own sign, and leave the Fermi level within 0.5 eV of the gap. At 300, 600 and 900 K it is still rising at one of those limits."], "on_the_method": {"known_error": "In our only tests with gaps over 1 eV in r²SCAN, on three oxides and TiCoSb, whose gaps reach 2.2 eV, it fell short of all 14 measured coefficients, typically by a third."}}, "run_times": {"this_property": ["r²SCAN+SOC single point with band energies, 2 runs (22 atoms, 32 k-points): 25 s (bands at 23 k-points) and 51 s (bands at 73 k-points) on 16 vCPUs (AMD EPYC).", "BoltzTraP2, band interpolation and Boltzmann transport (22 atoms, 14 bands, 68 irreducible k-points): 5 s on 4 vCPUs (AMD EPYC).", "BoltzTraP2, band interpolation and search for valleys (22 atoms, 14 bands, 68 irreducible k-points): 2 s on 4 vCPUs (AMD EPYC).", "Together these used 21 vCPU-minutes."]}}